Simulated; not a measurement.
{"material": "amorphous Si₃₆H₃₂N₃₂ at 2.284 g/cm³", "family": "covalent amorphous films", "design": {"base": "Si", "second": "H", "second_percent": 32, "third": "N", "third_percent": 32, "fourth": null, "fourth_percent": 0, "packing": 90}, "nominal_atomic_percent": {"H": 32.0, "N": 32.0, "Si": 36.0}, "method": "One cell of this glass, which learned potentials quenched from the melt and DFT then relaxed. One cell's values scatter about the glass's. Springs hindered gas molecules from forming while it was hot, and where there is Si they also hinder any O from bonding to C or H. The density is an input. So fast a quench leaves far more dangling bonds than a real film has, and the composition may really crystallise or unmix. VASP then calculated the cells in r²SCAN+rVV10 at one k-point, without spin. A cell counts as relaxed if no force is over 0.15 eV/Å. A learned potential proposes how the ions follow a strain or a field, and directions in which it slides are pinned. That can leave one cell's modulus a fifth too high. The moduli are Voigt's averages, an upper bound. Neighbours are counted within 0.4 Å of the sum of their covalent radii but not across four-membered rings, and their means are over the atoms other than hydrogen. The mean bond length averages each kind of bond's median, and leaves out bonds to hydrogen. The formation energy is from the elements' crystals and molecules, whose runs had their own cutoff and k-meshes, with no correction. The electrons' responses are plain r²SCAN's. The spectrum is of independent electrons on a finer mesh, with the empty bands raised by HSE06's shift. The index is at 633 nm, from ε∞ in a finite field, with that spectrum's dispersion. A defect's absorption can pull a cell's index below √ε∞.", "check_against_measurements": {"summary": "Against measurements on deposited films, at their measured densities, this method's mean error, and its root-mean-square error in a change, were: Young's modulus 15% high and 31% (9 cases, and 4 with no value); index 31% high and 76% (10 cases, and 7 with no value); dielectric constant κ 4% low and 23% (13 cases, and 1 with no value). Over amorphous materials of all sorts, they were 1% high and 2% for 50 bond lengths, and 1% high and 13% for 53 coordination numbers. The index did no better than predicting no change. No formation energy or thermal conductivity was compared.", "properties": {"Young's modulus": {"bar": "missed, with an error in a change of 31%, against a bar of 22% and 143% for predicting no change", "least_change_taken_as_resolved": "37%"}, "dielectric constant κ": {"bar": "missed, with an error in a change of 23%, against a bar of 15% and 40% for predicting no change", "least_change_taken_as_resolved": "27%"}, "mean bond length": {"bar": "missed, with an error in a change of 2.7% among films, against a bar of 2% and 22% for predicting no change", "least_change_taken_as_resolved": "4%"}, "mean coordination number": {"bar": "missed, with an error in a change of 13% (15% among films), against a bar of 10% and 69% for predicting no change", "least_change_taken_as_resolved": "17%"}}, "failed": {"refractive index": "an error in a change of 76%, against a bar of 3.5% and 18% for predicting no change"}}, "atoms_in_the_cell": {"H": 41, "N": 41, "Si": 46}, "density_g_per_cm3": 2.284, "youngs_modulus_gpa": 117.35, "mean_coordination": 3.506, "mean_bond_length_angstrom": 1.771, "formation_energy_ev_per_atom": -0.581, "pressure_gpa": 0.515, "static_dielectric_constant": 6.979, "refractive_index": 2.152, "bulk_modulus_gpa": 78.194, "shear_modulus_gpa": 46.945, "electronic_dielectric_constant": 4.174, "hse06_gap_between_levels_at_gamma_ev": 2.003, "failures": [], "structure_from_the_learned_potential": {"cubic_cell_side_angstrom": 11.152, "positions_angstrom": {"H": [[7.645, 2.264, 4.172], [2.488, 5.612, 0.153], [2.072, 7.001, 2.538], [3.326, 3.995, 5.028], [2.467, 3.948, 2.027], [6.924, 5.43, 11.03], [8.263, 4.923, 9.567], [0.481, 5.389, 1.678], [2.304, 1.626, 6.211], [3.525, 9.217, 3.008], [9.919, 7.765, 6.249], [9.16, 2.929, 2.941], [7.314, 4.056, 5.33], [9.752, 8.486, 8.486], [10.203, 1.617, 7.48], [10.029, 4.62, 3.845], [8.155, 1.006, 2.185], [2.267, 10.909, 2.579], [9.15, 6.453, 8.01], [4.716, 1.306, 0.259], [6.858, 2.228, 0.675], [5.037, 5.073, 2.225], [8.55, 2.897, 6.291], [10.342, 2.144, 9.556], [4.868, 3.205, 9.145], [8.782, 3.216, 8.468], [10.701, 9.201, 9.796], [2.247, 1.514, 9.51], [4.339, 7.735, 1.177], [5.235, 4.678, 6.453], [7.097, 4.083, 2.862], [4.717, 7.423, 7.345], [8.826, 5.795, 4.867], [4.19, 10.798, 9.318], [7.452, 4.936, 7.326], [10.781, 11.083, 8.57], [4.767, 4.459, 0.032], [6.956, 2.85, 9.999], [7.487, 7.16, 6.348], [4.339, 7.227, 3.153], [4.052, 1.427, 7.516]], "N": [[5.343, 2.265, 5.303], [9.033, 9.529, 1.822], [7.394, 9.588, 9.179], [1.222, 5.453, 4.448], [8.043, 8.139, 3.975], [2.12, 1.643, 0.925], [1.484, 8.285, 4.729], [1.852, 7.419, 7.457], [10.196, 9.689, 4.405], [6.645, 6.846, 8.9], [6.25, 6.115, 4.307], [10.688, 7.393, 2.834], [3.58, 6.578, 5.46], [9.806, 1.093, 4.969], [8.066, 0.776, 8.803], [7.484, 10.785, 4.317], [5.46, 8.713, 5.082], [0.508, 2.717, 3.302], [3.071, 1.949, 3.667], [0.443, 9.678, 6.906], [4.858, 8.339, 9.791], [0.667, 10.153, 0.693], [6.778, 10.803, 0.403], [1.147, 0.073, 4.52], [9.274, 5.763, 0.84], [9.401, 0.022, 10.814], [0.492, 7.313, 0.034], [5.729, 1.178, 2.712], [3.226, 9.343, 6.707], [4.074, 0.064, 4.949], [10.5, 0.842, 2.174], [2.082, 9.288, 9.525], [6.036, 9.276, 2.41], [11.078, 3.448, 5.983], [8.722, 10.09, 6.711], [5.902, 10.863, 6.953], [7.304, 7.974, 0.277], [6.452, 2.538, 7.435], [3.547, 10.08, 0.602], [1.99, 4.832, 7.121], [3.923, 5.617, 8.933]], "Si": [[4.668, 1.434, 3.993], [1.338, 5.965, 10.412], [4.359, 9.056, 1.821], [9.876, 0.777, 9.335], [2.555, 0.889, 4.962], [5.345, 1.372, 6.817], [1.851, 9.111, 7.833], [5.962, 1.11, 0.999], [7.598, 6.305, 0.851], [9.842, 2.263, 6.202], [2.16, 2.599, 10.53], [9.381, 4.033, 0.183], [2.597, 5.154, 5.499], [2.32, 6.045, 8.365], [2.148, 11.008, 1.15], [11.062, 1.018, 3.777], [7.533, 2.49, 8.712], [0.716, 8.939, 10.609], [7.904, 5.798, 8.436], [10.001, 8.943, 7.137], [2.125, 2.573, 2.41], [7.724, 6.754, 4.953], [4.046, 4.135, 9.933], [9.529, 8.612, 3.233], [10.74, 6.518, 1.308], [7.821, 10.874, 10.236], [3.734, 9.621, 10.082], [7.405, 10.513, 7.727], [7.33, 9.376, 1.284], [7.329, 1.087, 3.383], [0.62, 3.937, 7.497], [8.991, 10.715, 5.13], [6.149, 3.591, 6.071], [4.938, 6.953, 8.696], [0.137, 4.132, 4.381], [0.607, 9.711, 5.136], [6.7, 9.267, 3.981], [6.406, 5.389, 2.702], [6.601, 8.236, 9.882], [10.194, 10.683, 1.114], [1.066, 7.025, 3.611], [10.23, 2.619, 1.958], [0.251, 3.94, 10.023], [2.607, 7.867, 5.98], [4.893, 7.135, 4.497], [4.667, 9.981, 5.989]]}}, "structure_relaxed_by_dft": {"cubic_cell_side_angstrom": 11.152, "positions_angstrom": {"H": [[7.622, 2.281, 4.22], [2.548, 5.757, 0.19], [2.081, 7.028, 2.516], [3.39, 4.045, 4.918], [2.461, 3.995, 2.038], [6.863, 5.424, 11.093], [8.161, 4.82, 9.618], [0.497, 5.41, 1.7], [2.302, 1.619, 6.227], [3.526, 9.244, 3.024], [9.906, 7.747, 6.274], [9.164, 2.94, 3.015], [7.292, 4.098, 5.313], [9.746, 8.509, 8.516], [10.043, 1.659, 7.441], [10.037, 4.664, 3.83], [8.172, 1.055, 2.2], [2.259, 10.888, 2.592], [9.151, 6.48, 8.215], [4.707, 1.31, 0.262], [6.895, 2.226, 0.663], [5.02, 5.146, 2.214], [8.581, 3.062, 6.131], [10.381, 2.14, 9.54], [4.807, 3.147, 9.072], [8.782, 3.222, 8.466], [10.733, 9.224, 9.751], [2.181, 1.449, 9.573], [4.339, 7.733, 1.195], [5.241, 4.68, 6.498], [7.071, 4.089, 2.86], [4.669, 7.362, 7.377], [8.826, 5.804, 4.896], [4.217, 10.815, 9.332], [7.528, 4.998, 7.294], [10.707, 11.053, 8.477], [4.823, 4.329, 11.143], [6.885, 2.83, 9.987], [7.46, 7.201, 6.347], [4.334, 7.232, 3.134], [4.049, 1.428, 7.523]], "N": [[5.335, 2.266, 5.301], [9.04, 9.539, 1.826], [7.372, 9.577, 9.177], [1.242, 5.471, 4.434], [8.031, 8.133, 3.951], [2.122, 1.664, 0.948], [1.48, 8.287, 4.724], [1.865, 7.419, 7.476], [10.185, 9.672, 4.421], [6.609, 6.806, 8.934], [6.247, 6.133, 4.296], [10.688, 7.404, 2.832], [3.583, 6.598, 5.45], [9.783, 1.093, 4.953], [8.052, 0.772, 8.806], [7.491, 10.788, 4.31], [5.457, 8.727, 5.068], [0.504, 2.729, 3.3], [3.068, 1.937, 3.642], [0.438, 9.664, 6.904], [4.841, 8.328, 9.799], [0.662, 10.176, 0.684], [6.783, 10.808, 0.402], [1.135, 0.069, 4.508], [9.268, 5.757, 0.824], [9.41, 11.151, 10.791], [0.493, 7.332, 0.034], [5.749, 1.189, 2.711], [3.215, 9.355, 6.696], [4.071, 0.061, 4.925], [10.481, 0.877, 2.159], [2.091, 9.309, 9.527], [6.034, 9.294, 2.401], [11.15, 3.404, 5.947], [8.72, 10.087, 6.713], [5.9, 10.862, 6.946], [7.311, 7.967, 0.281], [6.492, 2.527, 7.4], [3.537, 10.072, 0.608], [2.048, 4.791, 7.082], [3.873, 5.576, 8.989]], "Si": [[4.663, 1.435, 3.979], [1.356, 5.956, 10.454], [4.351, 9.062, 1.827], [9.888, 0.773, 9.313], [2.545, 0.894, 4.956], [5.341, 1.376, 6.819], [1.852, 9.111, 7.838], [5.972, 1.124, 0.991], [7.606, 6.303, 0.871], [9.839, 2.34, 6.141], [2.069, 2.596, 10.525], [9.453, 3.994, 0.172], [2.616, 5.145, 5.496], [2.246, 5.977, 8.333], [2.141, 11.036, 1.16], [11.054, 1.04, 3.775], [7.533, 2.502, 8.72], [0.723, 8.949, 10.606], [7.892, 5.768, 8.505], [9.998, 8.941, 7.151], [2.114, 2.61, 2.413], [7.719, 6.768, 4.961], [4.016, 4.053, 9.925], [9.53, 8.61, 3.231], [10.739, 6.516, 1.301], [7.827, 10.866, 10.233], [3.738, 9.63, 10.082], [7.404, 10.511, 7.731], [7.342, 9.378, 1.283], [7.345, 1.115, 3.403], [1.088, 3.336, 7.46], [8.995, 10.719, 5.132], [6.142, 3.596, 6.061], [4.892, 6.901, 8.737], [0.135, 4.161, 4.415], [0.602, 9.707, 5.135], [6.701, 9.278, 3.972], [6.402, 5.411, 2.699], [6.586, 8.22, 9.888], [10.192, 10.706, 1.108], [1.078, 7.021, 3.599], [10.2, 2.657, 1.986], [0.239, 3.998, 9.949], [2.592, 7.861, 5.979], [4.884, 7.146, 4.488], [4.658, 9.988, 5.981]]}}, "run_times": ["melt and quenches on learned NEPs in LAMMPS, and an anneal on PET-MAD-S 1.6, 6 runs (128 to 129 atoms): 7,130 to 8,171 s each on 4 vCPUs (AMD EPYC).", "r²SCAN+rVV10 relaxation in VASP, 6 runs (128 to 129 atoms): 760 to 2,129 s each on 16 vCPUs (AMD EPYC, Intel Xeon).", "r²SCAN response to a field in VASP, 4 runs (128 atoms): 814 to 1,475 s each on 16 vCPUs (AMD EPYC).", "r²SCAN+rVV10 force constants in VASP, 4 runs (128 atoms): 563 to 877 s each on 16 vCPUs (AMD EPYC, Intel Xeon).", "r²SCAN+rVV10 elastic constants in VASP, 6 runs (128 to 129 atoms): 1,224 to 1,496 s each on 16 vCPUs (AMD EPYC).", "HSE06 levels in VASP, 4 runs (128 atoms): 117 to 167 s each on 16 vCPUs (AMD EPYC).", "r²SCAN optical spectrum in VASP, 4 runs (128 atoms): 359 to 694 s each on 16 vCPUs (AMD EPYC, Intel Xeon)."]}